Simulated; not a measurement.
{"formula": "Cs2BeO2", "space_group": "C2/m", "property": "electric field gradients and quadrupole couplings", "method": {"name": "r²SCAN", "program": "dft", "known_error": "In our tests on 74 crystals, 83 quadrupole couplings of various elements lay typically 10% from the measured ones, and within 25% four times in five, though small ones can be far off."}, "notes": ["The gradients are for atoms at rest. Vzz is the tensor's principal value of largest size. A coupling is the size of eQVzz/h, for the isotope's tabulated quadrupole moment Q (Stone, IAEA, INDC(NDS)-0833, 2021). A site's number counts its element's sites in the structure's order.", "The remaining notes are on the crystal's structure and ground state.", "The gap in r²SCAN is typically 20 to 30% too narrow, by our tests."], "caution": "Some of these results are doubtful; see the notes after them.", "structure": {"cell": {"a": 12.461, "b": 5.927, "c": 8.653, "beta": 133.9}, "sites": [["Cs", "4i", 0.1224, 0, 0.3039], ["Cs", "4i", 0.2811, 0, 0.8805], ["Be", "4i", 0.4712, 0, 0.585], ["O", "4i", 0.3681, 0, 0.3304], ["O", "4i", 0.4246, 0, 0.7053]], "relaxed_in": "r²SCAN", "starting_structure": "a calculated one from the Alexandria database"}, "values": {"sites": {"Cs1": {"Vzz_1e21_V_per_m2": 15.2, "asymmetry": 0.87, "isotope": "133Cs", "quadrupole_coupling_size_MHz": 1.26, "highest_NQR_line_MHz": 0.249}, "Cs2": {"Vzz_1e21_V_per_m2": -6.11, "asymmetry": 0.62, "isotope": "133Cs", "quadrupole_coupling_size_MHz": 0.507, "highest_NQR_line_MHz": 0.104}, "Be": {"Vzz_1e21_V_per_m2": 1.17, "asymmetry": 0.48, "isotope": "9Be", "quadrupole_coupling_size_MHz": 1.5, "highest_NQR_line_MHz": 0.778}, "O1": {"Vzz_1e21_V_per_m2": 1.6, "asymmetry": 0.52, "Vzz_axis": "along b", "isotope": "17O", "quadrupole_coupling_size_MHz": 0.99, "highest_NQR_line_MHz": 0.283}, "O2": {"Vzz_1e21_V_per_m2": -2.18, "asymmetry": 0.36, "Vzz_axis": "at 89° to its shortest bond (to Be)", "isotope": "17O", "quadrupole_coupling_size_MHz": 1.35, "highest_NQR_line_MHz": 0.396}}}, "ground_state": {"method": "r²SCAN", "program": "dft", "energy_above_hull_meV_per_atom": 0, "magnetic_order": "none"}, "notes_on_the_results": {"notes": ["By Löwdin's projections, O1's p orbital along the axis of Vzz holds 1.66 electrons, and the two across it 1.68 each on average; O2's p orbital along the axis of Vzz holds 1.68 electrons, and the two across it 1.65 each on average. These counts move charge from anions to cations, so they compare only between sites with like neighbours, and to about 0.03 electron. In our tests an imbalance of under 0.2 electron followed the gradient poorly.", "Where the asymmetry is near 1, Vzz's sign and axis say little."]}, "run_times": {"this_property": ["r²SCAN single point with electric field gradients (10 atoms, 180 k-points): 21 s on 4 vCPUs (Intel Xeon).", "r²SCAN single point (10 atoms, 180 k-points): 40 s on 4 vCPUs (Intel Xeon).", "Together these used 4.1 vCPU-minutes."]}}